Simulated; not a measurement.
{"formula": "Mg2GeO4", "space_group": "Imma", "property": "large polarons", "method": {"name": "r²SCAN, by Fröhlich's model and Feynman's solution of it, from the band masses, the Born charges and the vibrations at Γ", "program": "dft", "known_error": "In our tests on six simple semiconductors and halides, the electrons' coupling lay within 20% of the value that follows from measurements in five (listed by Devreese, arXiv:cond-mat/0004497) and was half of it in CuCl (whose measured phonon we took from memory), and holes, edges of d or f bands and compounds of Pb, Bi or Po weren't tested."}, "notes": ["Masses are in electron masses, at the polar phonons' energy from each band edge, and α is the Fröhlich coupling. The model leaves out short-range forces, which can trap a carrier whatever its α.", "Here k is in the reciprocal vectors of the cell that is given.", "The remaining notes are on the crystal's structure and ground state.", "The gap in r²SCAN is typically 20 to 30% too narrow, by our tests."], "caution": "Some of these results are doubtful; see the notes after them.", "structure": {"cell": {"a": 5.891, "b": 5.871, "c": 8.355}, "sites": [["Mg", "4c", 0.25, 0.25, 0.25], ["Mg", "4e", 0, 0.25, 0.6396], ["Ge", "4a", 0, 0, 0], ["O", "8h", 0, 0.0141, 0.2208], ["O", "8i", 0.2221, 0.25, 0.0007]], "relaxed_in": "r²SCAN", "starting_structure": "a guess, made by putting other elements into another crystal's structure, and relaxing or resizing it with learned potentials"}, "values": {"electron_frohlich_coupling": 1.57, "electron_polaron_binding_meV": 130, "electron_polaron_mass_m_e": 0.46, "hole_frohlich_coupling": 5.15, "hole_polaron_binding_meV": 451, "hole_polaron_mass_m_e": null, "mean_longitudinal_polar_phonon_meV": 81}, "ground_state": {"method": "r²SCAN", "program": "dft", "energy_above_hull_meV_per_atom": 52, "magnetic_order": "none"}, "notes_on_the_results": {"notes": ["ε∞ is 3.17 and ε₀ is 9.33, and 1/ε∞ − 1/ε₀, as a mean over directions, is 0.205. The longitudinal polar modes that screen most lie between 59 and 97 meV.", "Electrons, at Γ: the conductivity mass is 0.34, and α uses ⟨√m⟩² = 0.34. Summed over the polar modes, α is 1.57, and with a mean phonon of 81 meV the length √(ħ/2mω) is 11.7 Å. The polaron is bound by 130 meV, and its mass is 0.46.", "Holes, at a point near k = (0, 0, 0.48): the conductivity mass is 3.1, and α uses ⟨√m⟩² = 3.6. Summed over the polar modes, α is 5.15, and with a mean phonon of 81 meV the length √(ħ/2mω) is 3.6 Å. The polaron is bound by 451 meV, and its mass is 20. With the band's anisotropy, the coupling is taken to add to the polaron's mass as α = 5.92 would in a round band. By direction and band, the masses run from about 1.8 to 9.0 or more, so one mass stands for them only roughly. The polaron's mass counts as no value, since at so strong a coupling it rises steeply with any error in α, and the carrier may trap itself.", "The remaining notes are on the crystal's structure and ground state.", "The crystal lies 52 meV per atom above another structure of this formula, a measured one (COD 9010486) in space group Fd-3m."]}, "run_times": {"this_property": ["r²SCAN DFPT Γ-point phonons, permittivity and Born charges with their ground state (14 atoms, 72 k-points, further k-points of its own for the field's response): 20 s on 16 vCPUs (AMD EPYC).", "r²SCAN single point with band energies, 3 runs (14 atoms, 72 k-points): from 6 s (bands at 1 k-point) to 10 s (bands at 56 k-points) on 4 vCPUs (AMD EPYC), summing to 23 s.", "r²SCAN single point with band energies (14 atoms, 72 k-points, bands at 106 k-points): 6 s on 16 vCPUs (AMD EPYC).", "Together these used 8.5 vCPU-minutes."]}}